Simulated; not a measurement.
{"formula": "CaAg2F4", "space_group": "Cmmm", "property": "band gap under pressure", "method": {"name": "r²SCAN, from cells of slightly less and more volume with the shape and atoms relaxed, at 0 K", "program": "dft", "known_error": "In our tests of r²SCAN on nine mostly stiff crystals without moments, the gap's dE/d ln V was on average 1.0 eV from the measured one and its dE/dP 7 meV per GPa, though a soft crystal's error per GPa can be many times that."}, "notes": ["The remaining notes are on the crystal's structure and ground state.", "r²SCAN puts Cu's and Ag's filled d levels too high, so such a compound's gap is typically 1 to 2 eV too narrow, and can close."], "structure": {"cell": {"a": 6.664, "b": 10.002, "c": 3.592}, "sites": [["Ag", "4e", 0.25, 0.25, 0], ["Ca", "2c", 0.5, 0, 0.5], ["F", "4g", 0.293, 0, 0], ["F", "4j", 0, 0.2762, 0.5]], "relaxed_in": "r²SCAN", "starting_structure": "a calculated one from the Alexandria database"}, "values": {"gap_slope_with_pressure_meV_per_GPa": -91.1, "gap_slope_with_log_volume_eV": 3.1, "least_direct_gap_slope_with_log_volume_eV": 3.11, "hydrostatic_bulk_modulus_GPa": 34.0}, "ground_state": {"method": "r²SCAN", "program": "dft", "energy_above_hull_meV_per_atom": 128, "band_gap_eV": 1.44, "magnetic_order": "none"}, "notes_on_the_results": {"notes": ["With 2% less and more volume (steps of 0.02 in ln V), and the shape and atoms relaxed, the pressure changes by +0.69 and −0.67 GPa, which is a bulk modulus of 34.0 GPa. Each 1% of volume changes a by 0.99%, b by 0.24% and c by −0.23%.", "The r²SCAN gap changes by −59 meV when squeezed and by +64 meV when stretched, so dE/d ln V is 3.10 eV and dE/dP is −91.1 meV per GPa.", "The gap stays direct, so the least direct gap has nearly the same slope."]}, "run_times": {"this_property": ["r²SCAN relaxation in a fixed cell, 8 runs (7 atoms, 324 k-points): from 6 s to 11 s (both of those: 2 steps) on 16 vCPUs (AMD EPYC), summing to 66 s.", "r²SCAN single point with band energies, 3 runs (7 atoms, 80 k-points): from 7 s (bands at 58 k-points) to 7 s (bands at 45 k-points) on 4 vCPUs (AMD EPYC), summing to 21 s.", "Together these used 19 vCPU-minutes."]}}